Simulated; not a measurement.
{"formula": "Sr3Ce2PaN6", "space_group": "C2/m", "property": "electric field gradients and quadrupole couplings", "method": {"name": "r²SCAN", "program": "dft", "known_error": "In our tests on 74 crystals, none a known magnet or with a U, 83 quadrupole couplings lay typically 10% from the measured ones, but small ones can be far off, and in four salts with nearly degenerate d orbitals Fe's Mössbauer splittings were mostly 1.6 to 3 times too large."}, "notes": ["The gradients are for atoms at rest. Vzz is the tensor's principal value of largest size. A coupling is the size of eQVzz/h, for the isotope's tabulated quadrupole moment Q (Stone, IAEA, INDC(NDS)-0833, 2021). A site's number counts its element's sites in the structure's order.", "Spin–orbit coupling is left out, which can move the gradients at and beside Ce and Pa. In our tests it moved some heavy elements' by next to nothing, and Bi's in Bi₂Se₃ by over half.", "The gradients are those of the magnetic state, whose order, uneven filling of the orbitals or slight distortion can give a site a gradient or an asymmetry that the structure's symmetry forbids. Where it makes a site's atoms differ, the largest is given. An NQR line leaves out the hyperfine field of that order, which would split it.", "The remaining notes are on the crystal's structure and ground state.", "Few compounds of Pa have been made, so a missing competing phase is likelier than usual.", "r²SCAN leaves the 4f electron of trivalent Ce at the Fermi level, which can make an insulator a metal. A partly filled 4f shell has several states in r²SCAN, and a calculation can end in one that is up to 0.1 eV per atom above the lowest.", "r²SCAN can give a metal moments that are too large, or that the real one lacks, and can choose the wrong order."], "caution": "Some of these results are doubtful; see the notes after them.", "values": {"sites": {"Sr1": {"Vzz_1e21_V_per_m2": -7.81, "asymmetry": 0.29, "isotope": "87Sr", "quadrupole_coupling_size_MHz": 57.6, "highest_NQR_line_MHz": 9.53}, "Sr2": {"Vzz_1e21_V_per_m2": -6.63, "asymmetry": 0.01, "isotope": "87Sr", "quadrupole_coupling_size_MHz": 48.9, "highest_NQR_line_MHz": 8.15}, "Ce": {"Vzz_1e21_V_per_m2": null}, "Pa": {"Vzz_1e21_V_per_m2": null}, "N1": {"Vzz_1e21_V_per_m2": 0.87, "asymmetry": 0.59, "Vzz_axis": "at 60° to its shortest bond (to Pa)", "isotope": "14N", "quadrupole_coupling_size_MHz": 0.431, "highest_NQR_line_MHz": 0.386}, "N2": {"Vzz_1e21_V_per_m2": 0.93, "asymmetry": 0.54, "Vzz_axis": "at 60° to its shortest bond (to Pa)", "isotope": "14N", "quadrupole_coupling_size_MHz": 0.458, "highest_NQR_line_MHz": 0.406}}}, "structure": {"cell": {"a": 6.313, "b": 10.931, "c": 6.358, "beta": 109.35}, "sites": [["Sr", "2a", 0, 0, 0], ["Sr", "4g", 0, 0.3331, 0], ["Ce", "4h", 0, 0.1666, 0.5], ["Pa", "2d", 0, 0.5, 0.5], ["N", "4i", 0.2522, 0, 0.7058], ["N", "8j", 0.2271, 0.3418, 0.7068]], "relaxed_in": "r²SCAN", "starting_structure": "a calculated one from the Alexandria database"}, "ground_state": {"method": "r²SCAN", "program": "dft", "energy_above_hull_meV_per_atom": 0, "magnetic_order": "ferromagnetic", "kind_of_order_is_decided_in_this_method": false}, "notes_on_the_results": {"notes": ["In 10²¹ V/m², Vzz comes out as +16.4 (asymmetry 0.02) at Ce and +33.5 (asymmetry 0.01) at Pa. That isn't given as a value, since the f shell may be partly filled, and this calculation can't be relied on for which of its orbitals are filled.", "By Löwdin's projections, N1's p orbital along the axis of Vzz holds 1.35 electrons, and the two across it 1.37 each on average; N2's p orbital along the axis of Vzz holds 1.35 electrons, and the two across it 1.38 each on average. These counts move charge from anions to cations, so they compare only between sites with like neighbours, and to about 0.03 electron. In our tests an imbalance of under 0.2 electron followed the gradient poorly.", "At Sr1 and Sr2, a coarser mesh of k-points may change the gradient by up to a quarter, or by 0.04 × 10²¹ V/m² where it is small.", "The remaining notes are on the crystal's structure and ground state.", "The magnetic order is undecided, since the lowest states are too close to rank with confidence.", "The ground state's Fermi level lies about 0.2 eV above a gap of about 1.2 eV, with 1 electron between them for every 12 atoms. DFT can miss strong correlation in the 5f bands of protactinium, so the real states at the Fermi level may be quite different."]}, "run_times": {"this_property": ["r²SCAN single point with electric field gradients, 2 runs (12 atoms, spin-polarised): 1.9 min (8×8×8 k-mesh) and 2.9 min (864 k-points) on 16 vCPUs (Intel Xeon).", "r²SCAN single point (12 atoms, 8×8×8 k-mesh, spin-polarised): 93 s on 16 vCPUs (Intel Xeon).", "Together these used 1.7 vCPU-hours."]}}